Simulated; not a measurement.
{"formula": "Ni2CoGa", "space_group": "I4/mmm", "property": "relaxed structure and formation energy", "method": {"name": "r²SCAN", "program": "dft", "known_error": "On magnetic metals in our tests, it missed measured formation enthalpies by 0.08 eV per atom and volumes by 2% on average. Its competing phases and elements may have used any of our builds. Put on one zero, their energies agreed within 0.13 meV per atom in nine of ten, but about one magnetic run in fifty ended in another state."}, "notes": ["A learned potential took the relaxation's first steps, and DFT finished it. No distortion of lower symmetry was looked for, except any that an order of spins or orbitals brings, so the crystal may be unstable against one.", "The hull is built from a list of measured and predicted phases of these elements, in the same method. Most of those were relaxed by a learned potential and then loosely by DFT, which in a few left the potential's cell as it was.", "In our tests the cohesive energies of 22 transition metals missed by 0.4 eV per atom on average, and a compound carries its elements' errors in proportion.", "The states at the Fermi level are averaged over about 0.1 eV.", "Our list of phases has no other structure of this formula, so none was compared.", "r²SCAN puts the magnetic metals Cr, Fe and Co too low in energy beside many of their compounds, so one that has been made can seem unstable, most of all where that element is among its competing phases. In our tests, the formation energies of CoSb, Co₂P, Zr₂Co, HfCo₂, FeGe, FeSi and Cr₃Si lay about 0.1 to 0.2 eV per atom above measured ones, but those of Pt's alloys with Cr or Fe (CrPt₃, FePt, FePt₃ and Fe₃Pt) lay about as far below.", "r²SCAN can give a metal moments that are too large, or that the real one lacks, and can choose the wrong order."], "values": {"formation_energy_eV_per_atom": -0.184, "energy_above_hull_meV_per_atom": 66, "cohesive_energy_eV_per_atom": 4.4, "band_gap_eV": 0.0, "states_at_fermi_level_per_eV_per_atom": 0.37, "unenhanced_sommerfeld_coefficient_mJ_per_K2_per_mol_of_atoms": 0.88, "density_g_per_cm3": 9.11, "volume_Å3_per_atom": 11.22, "magnetic_order": "ferromagnetic", "kind_of_order_is_decided_in_this_method": true, "net_moment_μB_per_formula_unit": 2.23, "dimensions_of_bonding": 3, "is_polar": false, "nearest_neighbours_Å": {"Ni–Co": 2.5, "Ni–Ga": 2.5}, "neighbours": {"Ni": "4 Co at 2.50 Å, 4 Ga at 2.50 Å and 4 Ni at 2.54 Å [cuboctahedron]", "Co": "8 Ni at 2.50 Å and 4 Ga at 2.54 Å [cuboctahedron]", "Ga": "8 Ni at 2.50 Å and 4 Co at 2.54 Å [cuboctahedron]"}, "shortest_distances_of_other_pairs_Å": {"Co–Co": 3.59, "Ga–Ga": 3.59}, "lowest_mixture_of_other_formulas": [{"formula": "Ni2Ga", "space_group": "Pmma", "share_of_atoms": 0.75, "formation_energy_eV_per_atom": -0.333, "structure_is_by_analogy": true}, {"formula": "Co", "share_of_atoms": 0.25}], "energy_above_that_mixture_meV_per_atom": 66}, "structure": {"cell": {"a": 3.592, "c": 6.955}, "sites": [["Ni", "4d", 0, 0.5, 0.25], ["Co", "2a", 0, 0, 0], ["Ga", "2b", 0, 0, 0.5]], "relaxed_in": "r²SCAN", "before_relaxation": {"source": "a calculated one from the Alexandria database", "space_group": "I4/mmm", "cell": {"a": 3.616, "c": 7.064}, "sites": [["Ni", "4d", 0, 0.5, 0.25], ["Co", "2a", 0, 0, 0], ["Ga", "2b", 0, 0, 0.5]]}}, "notes_on_the_results": {"notes": ["The formation energy is relative to ferromagnetic fcc Ni, ferromagnetic fcc Co (lower in r²SCAN than its usual form) and α-Ga.", "The relaxed crystal is itself among the listed phases, one built by analogy with a form of Ni₂MnGa."]}, "run_times": {"relaxation_and_ground_state": ["The learned potential PET-OMat, first guess at the structure, which DFT may not use (4 atoms): 18 s on 4 vCPUs (AMD EPYC).", "r²SCAN single point, 9 runs: from 6 s (4 atoms, 200 k-points, spin-polarised) to 32 s (16 atoms, 243 k-points, spin-polarised, light settings) on 4 vCPUs (Intel Xeon), summing to 1.9 min.", "r²SCAN single point, 5 runs (spin-polarised): from 7 s (8 atoms, 512 k-points, light settings) to 27 s (8 atoms, 1,008 k-points) on 16 vCPUs, summing to 78 s.", "r²SCAN relaxation (4 atoms, 864 k-points, spin-polarised, 5 steps): 16 s on 4 vCPUs (Intel Xeon).", "r²SCAN relaxation, 6 runs (spin-polarised): from 14 s (8 atoms, 392 k-points, 6 steps) to 34 s (16 atoms, 216 k-points, 5 steps) on 16 vCPUs (Intel Xeon), summing to 2.4 min.", "r²SCAN single point with band energies (4 atoms, 4,800 k-points, bands at 392 k-points, spin-polarised): 13 s on 16 vCPUs (Intel Xeon).", "Together these used 72 vCPU-minutes."]}}